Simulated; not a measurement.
{"series": "on hydroxylated anatase TiO₂(001), with 4.7 terminal OH per nm²: MCl₄ binds at O–H and loses Cl as HCl", "what_changes": "the central atom M", "about": "These values are gathered from the members' own records, and the series may have further members that aren't given here. A pair of members is compared in the methods that have both. The methods disagree on it if two put it in opposite orders, each by more than any stated margin, and it's otherwise too close to tell if one is within that margin. Signs are counted likewise. A percentage is null where the mean size is within the margin. Agreement between methods doesn't show that they're right.", "quantities": [{"quantity": "the barrier from the lowest earlier minimum on the surface to the saddle, in eV"}, {"quantity": "the largest rise on the whole way from the reactants to the products, any desorption included, in eV"}, {"quantity": "the saddle's energy from the gas, in eV"}, {"quantity": "the adsorption energy, in eV", "methods_and_checks": ["Plane-wave PAW DFT on slabs in the DFT code, with no zero-point terms. A learned potential proposed the structures, r²SCAN+rVV10 converged them, and any other method is a single point on those. This sort of step missed our check against measurements. Against 4 measured apparent activation energies, of silanes with silica's OH and of water with Al–CH₃, with zero-point terms added, r²SCAN+rVV10 was off by 0.27 eV on average (31% of their mean size), and too low in 2. On the same structures the error was 0.26 eV (30%) in HSE06-D3(BJ), 0.28 eV (33%) in rev-vdW-DF2, 0.48 eV (56%) in RPBE. Of 5 differences over 0.3 eV between those cases, r²SCAN+rVV10 had the right sign in 3, and was off by 0.45 eV (55%) on average. One reference was measured in supercritical CO₂, and one is our slope through two measured rates. No barrier of a metal precursor, or on a nitride, was checked. As a rough test of energies, one molecule's ligand exchanges in r²SCAN+rVV10 released this share of a whole cycle's measured heat, which includes the film's condensation: 72% for Al₂O₃. RPBE has no dispersion term, so can put a state that dispersion binds, as it does a large adsorbed molecule, far too high. The methods' agreement is therefore also counted without it."], "members": [{"member": "Hf", "note": "Its own record lists a doubt.", "r²SCAN+rVV10": -1.84, "HSE06-D3(BJ)": -1.78, "rev-vdW-DF2": -1.2, "RPBE": 1.08, "ωB97M-V": -2.0}, {"member": "Si", "note": "Its own record lists a doubt. ", "r²SCAN+rVV10": -0.48, "HSE06-D3(BJ)": -0.65, "rev-vdW-DF2": -0.39, "RPBE": 0.24, "ωB97M-V": -0.51}, {"member": "Ti", "note": "Its own record lists a doubt. ", "r²SCAN+rVV10": -0.83, "HSE06-D3(BJ)": -1.03, "rev-vdW-DF2": -0.64, "RPBE": 0.21, "ωB97M-V": -0.86}, {"member": "Zr", "note": "Its own record lists a doubt.", "r²SCAN+rVV10": -1.87, "HSE06-D3(BJ)": -1.83, "rev-vdW-DF2": -1.24, "RPBE": 1.08, "ωB97M-V": -2.03}], "agreement": {"margin": 0.03, "all methods but RPBE": {"on_each_member's_sign": {"agree": 4, "disagree": 0}, "on_each_pair's_order": {"agree": 5, "disagree": 0, "too_close_to_tell": 1}}, "all methods": {"on_each_member's_sign": {"agree": 0, "disagree": 4}, "on_each_pair's_order": {"agree": 0, "disagree": 4, "too_close_to_tell": 2}}, "HSE06-D3(BJ) against r²SCAN+rVV10": {"on_each_member's_sign": {"agree": 4, "disagree": 0}, "on_each_pair's_order": {"agree": 5, "disagree": 0, "too_close_to_tell": 1}, "mean_difference": -0.0675, "mean_absolute_difference_as_percent_of_the_mean_size": 9.4, "mean_absolute_difference_in_changes_between_members_as_percent_of_their_mean_size": 19.1}, "rev-vdW-DF2 against r²SCAN+rVV10": {"on_each_member's_sign": {"agree": 4, "disagree": 0}, "on_each_pair's_order": {"agree": 5, "disagree": 0, "too_close_to_tell": 1}, "mean_difference": 0.388, "mean_absolute_difference_as_percent_of_the_mean_size": 30.9, "mean_absolute_difference_in_changes_between_members_as_percent_of_their_mean_size": 40.3}, "ωB97M-V against r²SCAN+rVV10": {"on_each_member's_sign": {"agree": 4, "disagree": 0}, "on_each_pair's_order": {"agree": 5, "disagree": 0, "too_close_to_tell": 1}, "mean_difference": -0.095, "mean_absolute_difference_as_percent_of_the_mean_size": 7.6, "mean_absolute_difference_in_changes_between_members_as_percent_of_their_mean_size": 10.0}, "RPBE against r²SCAN+rVV10": {"on_each_member's_sign": {"agree": 0, "disagree": 4}, "on_each_pair's_order": {"agree": 0, "disagree": 4, "too_close_to_tell": 2}, "mean_difference": 1.91, "mean_absolute_difference_as_percent_of_the_mean_size": 152.0, "mean_absolute_difference_in_changes_between_members_as_percent_of_their_mean_size": 165.4}}}, {"quantity": "the reaction energy, in eV", "methods_and_checks": ["Plane-wave PAW DFT on slabs in the DFT code, with no zero-point terms. A learned potential proposed the structures, r²SCAN+rVV10 converged them, and any other method is a single point on those. This sort of step missed our check against measurements. Against 4 measured apparent activation energies, of silanes with silica's OH and of water with Al–CH₃, with zero-point terms added, r²SCAN+rVV10 was off by 0.27 eV on average (31% of their mean size), and too low in 2. On the same structures the error was 0.26 eV (30%) in HSE06-D3(BJ), 0.28 eV (33%) in rev-vdW-DF2, 0.48 eV (56%) in RPBE. Of 5 differences over 0.3 eV between those cases, r²SCAN+rVV10 had the right sign in 3, and was off by 0.45 eV (55%) on average. One reference was measured in supercritical CO₂, and one is our slope through two measured rates. No barrier of a metal precursor, or on a nitride, was checked. As a rough test of energies, one molecule's ligand exchanges in r²SCAN+rVV10 released this share of a whole cycle's measured heat, which includes the film's condensation: 72% for Al₂O₃. RPBE has no dispersion term, so can put a state that dispersion binds, as it does a large adsorbed molecule, far too high. The methods' agreement is therefore also counted without it."], "members": [{"member": "Hf", "note": "Its own record lists a doubt.", "r²SCAN+rVV10": -0.75, "HSE06-D3(BJ)": -0.91, "rev-vdW-DF2": -0.57, "RPBE": 0.17, "ωB97M-V": -0.85}, {"member": "Si", "note": "Its own record lists a doubt. ", "r²SCAN+rVV10": -0.52, "HSE06-D3(BJ)": -0.67, "rev-vdW-DF2": -0.44, "RPBE": 0.01, "ωB97M-V": -0.61}, {"member": "Ti", "note": "Its own record lists a doubt. In RPBE another of its products lies lower. ", "r²SCAN+rVV10": -0.54, "HSE06-D3(BJ)": -0.73, "rev-vdW-DF2": -0.3, "RPBE": 0.65, "ωB97M-V": -0.65}, {"member": "Zr", "note": "Its own record lists a doubt.", "r²SCAN+rVV10": -0.74, "HSE06-D3(BJ)": -0.97, "rev-vdW-DF2": -0.58, "RPBE": 0.05, "ωB97M-V": -0.91}], "agreement": {"margin": 0.03, "all methods but RPBE": {"on_each_member's_sign": {"agree": 4, "disagree": 0}, "on_each_pair's_order": {"agree": 4, "disagree": 1, "too_close_to_tell": 1}}, "all methods": {"on_each_member's_sign": {"agree": 0, "disagree": 3, "too_close_to_tell": 1}, "on_each_pair's_order": {"agree": 2, "disagree": 3, "too_close_to_tell": 1}}, "HSE06-D3(BJ) against r²SCAN+rVV10": {"on_each_member's_sign": {"agree": 4, "disagree": 0}, "on_each_pair's_order": {"agree": 4, "disagree": 0, "too_close_to_tell": 2}, "mean_difference": -0.182, "mean_absolute_difference_as_percent_of_the_mean_size": 28.6, "mean_absolute_difference_in_changes_between_members_as_percent_of_their_mean_size": 30.3}, "rev-vdW-DF2 against r²SCAN+rVV10": {"on_each_member's_sign": {"agree": 4, "disagree": 0}, "on_each_pair's_order": {"agree": 4, "disagree": 0, "too_close_to_tell": 2}, "mean_difference": 0.165, "mean_absolute_difference_as_percent_of_the_mean_size": 25.9, "mean_absolute_difference_in_changes_between_members_as_percent_of_their_mean_size": 56.2}, "ωB97M-V against r²SCAN+rVV10": {"on_each_member's_sign": {"agree": 4, "disagree": 0}, "on_each_pair's_order": {"agree": 4, "disagree": 0, "too_close_to_tell": 2}, "mean_difference": -0.117, "mean_absolute_difference_as_percent_of_the_mean_size": 18.4, "mean_absolute_difference_in_changes_between_members_as_percent_of_their_mean_size": 28.1}, "RPBE against r²SCAN+rVV10": {"on_each_member's_sign": {"agree": 0, "disagree": 3, "too_close_to_tell": 1}, "on_each_pair's_order": {"agree": 2, "disagree": 2, "too_close_to_tell": 2}, "mean_difference": 0.858, "mean_absolute_difference_as_percent_of_the_mean_size": 134.5, "mean_absolute_difference_in_changes_between_members_as_percent_of_their_mean_size": 237.1}}}]}